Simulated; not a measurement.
{"formula": "Ag2ZnO4", "space_group": "I4_1/a", "property": "electric field gradients and quadrupole couplings", "method": {"name": "r²SCAN", "program": "dft", "known_error": "In our tests on 74 crystals, 83 quadrupole couplings of various elements lay typically 10% from the measured ones, and within 25% four times in five, though small ones can be far off."}, "notes": ["The gradients are for atoms at rest. Vzz is the tensor's principal value of largest size. A coupling is the size of eQVzz/h, for the isotope's tabulated quadrupole moment Q (Stone, IAEA, INDC(NDS)-0833, 2021).", "The remaining notes are on the crystal's structure and ground state.", "The gap of an oxide of Zn, Cd, In or tetravalent Sn in r²SCAN is often half the real one."], "values": {"sites": {"Ag": {"Vzz_1e21_V_per_m2": 4.67, "asymmetry": 0.31}, "Zn": {"Vzz_1e21_V_per_m2": 9.73, "asymmetry": 0.0, "Vzz_axis": "along c", "isotope": "67Zn", "quadrupole_coupling_size_MHz": 28.7, "highest_NQR_line_MHz": 8.61}, "O": {"Vzz_1e21_V_per_m2": -12.3, "asymmetry": 0.39, "isotope": "17O", "quadrupole_coupling_size_MHz": 7.64, "highest_NQR_line_MHz": 2.23}}}, "structure": {"origin_choice": 2, "cell": {"a": 5.584, "c": 10.382}, "sites": [["Ag", "8c", 0, 0, 0], ["Zn", "4b", 0, 0.25, 0.625], ["O", "16f", 0.1885, 0.0622, 0.8381]], "relaxed_in": "r²SCAN", "starting_structure": "a guess, made by putting other elements into a structure that a learned potential had relaxed, and scaling its cell"}, "ground_state": {"method": "r²SCAN", "program": "dft", "energy_above_hull_meV_per_atom": 115, "magnetic_order": "none"}, "run_times": {"this_property": ["r²SCAN single point with electric field gradients (14 atoms, 245 k-points): 9 s on 4 vCPUs (AMD EPYC)."]}}